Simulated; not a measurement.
{"formula": "ZrTa5C5", "space_group": "C2/m", "property": "Bader charges", "method": {"name": "r²SCAN, with Bader's analysis of the density", "program": "our DFT code", "known_error": "In our tests on over 100 crystals, our DFT code's and VASP's mean charges of an element differed by 0.01 e in the median, and by about 0.3 e at most, in perchlorates, where our DFT code's match a calculation with all the electrons."}, "notes": ["Sites are numbered by element in the order of the structure's list, and are given only where an element's atoms differ by 0.05 e or more.", "A Bader charge is not an oxidation state: in a salt it's usually smaller, and in an alloy it also counts how the atoms share the space.", "Our own script averages the atoms' charges, and gives any maximum of the density on a bond between two like atoms of a non-metal or metalloid to those atoms.", "Electrons between the atoms, as in an electride, count as an atom's unless the density has a maximum there.", "The values leave out spin–orbit coupling."], "values": {"mean_charges_e": {"Zr": 1.98, "Ta": 1.62, "C": -2.02}, "charges_of_unlike_sites_e": {"Ta1": 1.24, "Ta2": 1.75, "Ta3": 1.68, "C1": -2.02, "C2": -2.05, "C3": -1.98}, "mean_basin_volumes_Å3": {"Zr": 10.4, "Ta": 13.0, "C": 11.8}}, "structure": {"cell": {"a": 9.978, "b": 4.518, "c": 6.299, "beta": 108.54}, "sites": [["Zr", "2a", 0, 0, 0], ["Ta", "2c", 0, 0, 0.5], ["Ta", "4i", 0.3289, 0, 0.6679], ["Ta", "4i", 0.3299, 0, 0.1628], ["C", "2b", 0, 0.5, 0], ["C", "4i", 0.169, 0, 0.3401], ["C", "4i", 0.172, 0, 0.8316]], "relaxed_in": "r²SCAN", "starting_structure": "a calculated one from the Alexandria database"}, "ground_state": {"method": "r²SCAN", "program": "our DFT code", "energy_above_hull_meV_per_atom": 41, "magnetic_order": "none"}, "run_times": {"this_property": ["Our DFT code, r²SCAN single point with Bader charges (11 atoms, 672 k-points): 14 s on 16 vCPUs (AMD EPYC)."]}}